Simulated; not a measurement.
{"material": "amorphous Zr₈₃Ba₁₇ oxide", "family": "optical oxide films and glasses", "design": {"base": "Zr", "second": "Ba", "second_percent": 17, "third": null, "third_percent": 0, "fourth": null, "fourth_percent": 0}, "nominal_atomic_percent": {"Ba": 6.01, "O": 64.66, "Zr": 29.33}, "method": "One cell of this glass, which learned potentials quenched from the melt and DFT then relaxed. One cell's values scatter about the glass's. Springs kept the hot anions from pairing. So fast a quench leaves more disorder than a real glass has, and the composition may really crystallise or unmix. VASP then calculated the cells in r²SCAN+rVV10 at one k-point, without spin. A cell counts as relaxed if no force is over 0.15 eV/Å. A learned potential proposes how the ions follow a strain or a field, and directions in which it slides are pinned. That can leave one cell's modulus a fifth too high. The moduli are Voigt's averages, an upper bound. Neighbours are counted within 1.32 times the cation's usual distance to its three nearest anions, and their means are over the cations. The mean bond length averages each kind of bond's median. The formation energy is from the elements' crystals and molecules, whose runs had their own cutoff and k-meshes, with no correction. The electrons' responses are plain r²SCAN's. The spectrum is of independent electrons on a finer mesh, with the empty bands raised by HSE06's shift. Tauc's line is fitted where α is 30,000 to 200,000 per cm, and no gap is given where it ends well below the cells' lowest transitions. The index is at 633 nm, from ε∞ in a finite field, with that spectrum's dispersion.", "check_against_measurements": {"summary": "Against measurements on dense films and bulk glasses of oxides and oxynitrides, this method's mean error, and its root-mean-square error in a change, were: density 1% low and 5% (45 cases); Young's modulus 18% low and 21% (29 cases); index 1% high and 3% (34 cases); dielectric constant κ 3% low and 37% (76 cases); Tauc gap 13% low and 23% (31 cases, and 1 with no value). Over amorphous materials of all sorts, they were 1% high and 2% for 50 bond lengths, and 1% high and 13% for 53 coordination numbers. No formation energy or thermal conductivity was compared.", "properties": {"density": {"bar": "met", "least_change_taken_as_resolved": "12%"}, "Young's modulus": {"bar": "missed, with an error in a change of 21% (23% among films), against a bar of 11% and 64% for predicting no change", "least_change_taken_as_resolved": "26%"}, "refractive index": {"bar": "missed, with an error in a change of 4.1% among films, against a bar of 3.5% and 19% for predicting no change", "least_change_taken_as_resolved": "7%"}, "dielectric constant κ": {"bar": "missed, with an error in a change of 37% (45% among films), against a bar of 15% and 90% for predicting no change", "least_change_taken_as_resolved": "57%"}, "Tauc gap": {"bar": "missed, with an error in a change of 23%, against a bar of 9% and 39% for predicting no change", "least_change_taken_as_resolved": "26%"}, "mean bond length": {"bar": "missed, with an error in a change of 2.7% among films, against a bar of 2% and 22% for predicting no change", "least_change_taken_as_resolved": "4%"}, "mean coordination number": {"bar": "missed, with an error in a change of 13% (15% among films), against a bar of 10% and 69% for predicting no change", "least_change_taken_as_resolved": "17%"}}}, "known_limit": "In the comparison with measurements, five of nine films with much La or Zr had a calculated κ of 1.6 to 1.8 times the measured one, though two of LaLuO₃ had a third too little. So a rise in κ that comes from adding either may not be real.", "atoms_in_the_cell": {"Ba": 6, "O": 64, "Zr": 29}, "density_g_per_cm3": 5.486, "youngs_modulus_gpa": 105.869, "mean_coordination": 6.629, "mean_bond_length_angstrom": 2.275, "formation_energy_ev_per_atom": -3.608, "static_dielectric_constant": 22.785, "refractive_index": 2.122, "tauc_gap_ev": 5.043, "bulk_modulus_gpa": 108.668, "shear_modulus_gpa": 39.574, "electronic_dielectric_constant": 4.353, "hse06_gap_between_levels_at_gamma_ev": 4.837, "failures": [], "structure_from_the_learned_potential": {"cubic_cell_side_angstrom": 11.092, "positions_angstrom": {"Ba": [[0.425, 9.726, 8.883], [10.076, 11.083, 5.545], [2.198, 1.138, 3.507], [8.114, 5.765, 9.058], [6.824, 2.922, 6.812], [7.98, 8.809, 3.524]], "O": [[8.146, 3.328, 4.493], [5.439, 8.717, 3.234], [2.305, 4.859, 9.051], [4.75, 4.495, 0.366], [7.523, 5.917, 2.753], [8.949, 10.983, 8.019], [3.87, 0.595, 1.611], [4.212, 9.712, 7.195], [1.278, 7.863, 6.946], [9.734, 7.001, 4.544], [5.624, 4.978, 8.144], [1.133, 11.004, 0.254], [5.486, 9.23, 0.088], [2.851, 1.683, 8.873], [7.1, 9.942, 5.936], [9.462, 2.389, 6.869], [3.66, 10.249, 4.584], [7.368, 4.72, 0.15], [0.002, 6.215, 8.483], [7.618, 7.823, 0.964], [6.304, 10.174, 9.054], [1.719, 8.091, 4.155], [3.515, 5.211, 6.331], [5.47, 6.821, 10.355], [10.778, 7.854, 2.196], [10.351, 4.569, 3.577], [9.527, 8.653, 6.944], [4.103, 7.628, 5.491], [5.418, 1.848, 10.326], [0.509, 8.049, 10.83], [0.644, 5.69, 5.58], [2.661, 5.647, 3.652], [0.238, 3.822, 10.66], [0.319, 10.593, 2.75], [9.169, 5.193, 6.475], [0.947, 5.382, 1.709], [6.264, 2.594, 1.77], [8.954, 0.572, 3.286], [5.224, 1.04, 7.192], [0.498, 2.011, 5.246], [9.45, 9.915, 0.843], [2.608, 3.073, 0.4], [0.394, 1.438, 8.539], [4.586, 6.298, 2.214], [2.718, 6.202, 11.073], [3.491, 10.015, 9.63], [5.766, 4.704, 5.097], [0.998, 3.764, 7.079], [8.63, 8.611, 9.712], [0.375, 2.287, 1.825], [9.923, 5.85, 0.166], [7.956, 0.794, 10.468], [10.306, 1.434, 10.699], [3.741, 3.353, 2.778], [6.334, 7.779, 7.92], [1.578, 10.885, 6.523], [6.084, 1.183, 4.485], [6.812, 10.758, 1.731], [3.036, 8.887, 1.893], [7.072, 6.844, 5.578], [3.711, 6.999, 8.303], [8.828, 2.596, 1.508], [8.101, 3.125, 9.191], [3.271, 2.49, 5.625]], "Zr": [[3.022, 5.014, 1.616], [5.314, 10.808, 5.681], [3.906, 4.122, 4.684], [0.809, 5.793, 10.368], [3.692, 7.652, 3.519], [5.359, 6.414, 6.599], [4.927, 9.999, 1.794], [4.23, 5.347, 9.637], [1.128, 9.305, 1.429], [9.425, 1.606, 8.84], [10.556, 3.662, 5.713], [7.769, 9.304, 7.763], [10.436, 3.961, 1.527], [10.323, 6.912, 6.524], [10.143, 0.651, 1.552], [7.354, 2.672, 11.042], [2.617, 9.179, 6.04], [4.406, 2.369, 0.969], [1.813, 1.902, 7.003], [9.603, 7.811, 0.45], [1.922, 5.812, 7.326], [7.451, 10.006, 10.983], [1.197, 1.933, 10.485], [7.47, 1.905, 3.253], [4.505, 0.507, 8.97], [4.836, 8.527, 9.246], [6.339, 6.134, 1.105], [8.026, 5.435, 4.543], [0.477, 6.441, 3.566]]}}, "structure_relaxed_by_dft": {"cubic_cell_side_angstrom": 11.079, "positions_angstrom": {"Ba": [[0.43, 9.714, 8.872], [10.055, 11.077, 5.552], [2.177, 1.143, 3.505], [8.123, 5.75, 9.045], [6.816, 2.921, 6.814], [7.989, 8.807, 3.539]], "O": [[8.147, 3.315, 4.488], [5.452, 8.7, 3.235], [2.299, 4.838, 9.042], [4.769, 4.489, 0.373], [7.511, 5.924, 2.759], [8.938, 10.968, 8.009], [3.836, 0.597, 1.59], [4.196, 9.722, 7.188], [1.276, 7.85, 6.932], [9.734, 7.0, 4.538], [5.626, 4.966, 8.141], [1.141, 10.993, 0.235], [5.477, 9.217, 0.11], [2.851, 1.67, 8.871], [7.097, 9.954, 5.928], [9.447, 2.381, 6.854], [3.656, 10.218, 4.548], [7.386, 4.712, 0.164], [11.076, 6.207, 8.477], [7.615, 7.827, 0.967], [6.294, 10.159, 9.059], [1.724, 8.075, 4.169], [3.52, 5.197, 6.318], [5.468, 6.805, 10.35], [10.775, 7.857, 2.194], [10.349, 4.564, 3.561], [9.511, 8.644, 6.936], [4.114, 7.623, 5.492], [5.402, 1.842, 10.307], [0.517, 8.038, 10.815], [0.646, 5.674, 5.572], [2.639, 5.632, 3.645], [0.214, 3.816, 10.638], [0.321, 10.582, 2.737], [9.155, 5.187, 6.469], [0.941, 5.376, 1.688], [6.247, 2.606, 1.768], [8.936, 0.555, 3.292], [5.227, 1.041, 7.183], [0.501, 2.016, 5.241], [9.431, 9.909, 0.842], [2.606, 3.102, 0.393], [0.395, 1.439, 8.526], [4.588, 6.271, 2.233], [2.732, 6.19, 11.055], [3.475, 9.974, 9.629], [5.79, 4.72, 5.096], [0.998, 3.762, 7.069], [8.623, 8.606, 9.699], [0.375, 2.286, 1.793], [9.906, 5.845, 0.181], [7.947, 0.792, 10.452], [10.289, 1.429, 10.68], [3.728, 3.344, 2.775], [6.322, 7.769, 7.919], [1.57, 10.873, 6.506], [6.054, 1.197, 4.473], [6.795, 10.783, 1.733], [3.041, 8.873, 1.897], [7.075, 6.867, 5.583], [3.709, 6.97, 8.29], [8.812, 2.572, 1.509], [8.087, 3.13, 9.176], [3.281, 2.485, 5.612]], "Zr": [[3.009, 5.003, 1.62], [5.304, 10.8, 5.665], [3.921, 4.116, 4.675], [0.812, 5.787, 10.36], [3.703, 7.644, 3.519], [5.358, 6.413, 6.604], [4.918, 10.001, 1.81], [4.224, 5.322, 9.631], [1.141, 9.303, 1.412], [9.411, 1.607, 8.828], [10.536, 3.663, 5.691], [7.759, 9.294, 7.753], [10.396, 3.966, 1.505], [10.321, 6.911, 6.511], [10.117, 0.654, 1.552], [7.325, 2.664, 11.016], [2.599, 9.173, 6.015], [4.394, 2.37, 0.967], [1.815, 1.905, 7.001], [9.594, 7.809, 0.458], [1.927, 5.797, 7.314], [7.437, 9.989, 10.975], [1.194, 1.929, 10.48], [7.457, 1.897, 3.241], [4.499, 0.48, 8.949], [4.826, 8.497, 9.253], [6.336, 6.122, 1.106], [7.99, 5.426, 4.554], [0.48, 6.428, 3.558]]}}, "run_times": ["melt and quench on the learned potential PET-MAD-S 1.6 (with VASP's single points, to correct its pressure), 6 runs (99 atoms): 5,586 to 9,269 s each on 4 vCPUs (AMD EPYC).", "r²SCAN+rVV10 relaxation in VASP, 6 runs (99 atoms): 263 to 532 s each on 16 vCPUs (AMD EPYC, Intel Xeon).", "r²SCAN response to a field in VASP, 4 runs (99 atoms): 1,994 to 2,758 s each on 16 vCPUs (AMD EPYC).", "r²SCAN+rVV10 force constants in VASP, 4 runs (99 atoms): 642 to 889 s each on 16 vCPUs (AMD EPYC, Intel Xeon).", "r²SCAN+rVV10 elastic constants in VASP, 6 runs (99 atoms): 854 to 1,767 s each on 16 vCPUs (AMD EPYC, Intel Xeon).", "HSE06 levels in VASP, 4 runs (99 atoms): 313 to 685 s each on 16 vCPUs (AMD EPYC).", "r²SCAN optical spectrum in VASP, 4 runs (99 atoms): 670 to 1,526 s each on 16 vCPUs (AMD EPYC, Intel Xeon)."]}